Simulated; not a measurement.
{"reaction": "Zn(NMe2)(OiPr) → Zn(NMe2) + OiPr", "what": "Loss of OiPr from (dimethylamido)(isopropoxo)zinc as a radical, in the gas", "ligands": {"NMe2": "dimethylamido", "OiPr": "isopropoxo"}, "about": "Each species is calculated as one uncharged molecule in vacuum, in its lowest form found, whatever its form in a real solid, liquid or vapour. Molecules are chosen to fill series, and some have never been made.", "series": ["Loss of X from Zn(NMe2)X as a radical, in the gas", "Loss of OiPr from Zn(OiPr)Z as a radical, in the gas"], "method": {"program": "The DFT code, in Gaussian basis sets, with all electrons and scalar relativity (X2C).", "structures": "Shapes, conformers and spins were searched with the learned potential OrbMol-v2. The lowest few of each spin were then relaxed in PBE0-D3(BJ), which also gave the harmonic vibrations. That used x2c-TZVPPall on C and H, and the energies' basis on other atoms.", "energies": "Single points on those structures, each with a search for lower electronic states, in x2c-TZVPPall (quadruple zeta from K on) with added diffuse functions, and with no counterpoise correction. Open shells are unrestricted, and so is a singlet where that lowers it. Each species has the spin that is lowest in ωB97M-V, which is the main method. ωB97M(2) is a double hybrid.", "CCSD(T)": "On restricted Hartree–Fock orbitals, in x2c-TZVPPall, plus MP2's change on going to x2c-QZVPPall with added diffuse functions. Hf to Hg instead have cc-pwCVTZ-PP and cc-pwCVQZ-PP, with core potentials. The valence is correlated, with any shells just under it, and the rest is frozen. It isn't extrapolated to a complete basis.", "thermal_terms": "An ideal gas at 1 bar, of rigid rotors with PBE0-D3(BJ)'s unscaled harmonic vibrations. The entropy of modes under about 100 cm⁻¹ is damped by Grimme's formula. Only one conformer counts, so entropies and free energies of floppy molecules are rough. All the methods share these terms, and the spin–orbit shift.", "charges_and_bond_orders": "Intrinsic charges and spin populations come from the DFT code's own form of intrinsic atomic orbitals, and bond orders are Wiberg–Mayer indices in similar orbitals.", "spin_orbit_coupling": "Only degenerate radicals' first-order lowering is counted, from their PBE0 orbitals, or for a free atom from the DFT code's built-in PBE atom."}, "check_against_measurements": "This reaction counts as unchecked, as the check had too few cases like it. On 36 measured main-group bond enthalpies (nearly all to H, halogens or alkyls, and none of them to Ga or In), ωB97M-V is off by a mean of 10 kJ/mol (3.1%), and passes the marks that were set beforehand.", "check_of_the_search": "Of 139 random reactions that were searched again, with 2.5 times the effort and other random starts, 0 of 263 species and 2 of 32 saddles came out over 4 kJ/mol lower. The largest fall in a barrier was 41 kJ/mol (13%). The reaction enthalpies moved by a mean of 0.1 kJ/mol (0.04%). That leaves out 1 whose repeat hadn't ended.", "products_less_reactants": {"enthalpy_at_298_K_kJ_per_mol": {"ωB97M-V": 363.4, "PBE0-D3(BJ)": 344.0, "r²SCAN-D4": 341.8, "ωB97M(2)": 373.3, "CCSD(T)": 386.1}, "agreement": "The 5 values agree on its sign. They span 44 kJ/mol, or 12% of ωB97M-V's.", "its_parts_kJ_per_mol": {"ωB97M-V electronic energy": 374.5, "spin–orbit shift": 0.0, "PBE0-D3(BJ) zero-point energy": -10.6, "heating to 298 K": -0.5}, "PBE0-D3(BJ)_entropy_at_298_K_J_per_mol_K": 170, "ωB97M-V_Gibbs_energy_at_1_bar_kJ_per_mol": {"298 K": 313, "500 K": 274, "700 K": 235}, "D3(BJ)_dispersion's_part_of_PBE0's_value_kJ_per_mol": 9.0}, "the_broken_bond_in_PBE0-D3(BJ)": {"ligand": "OiPr", "distances_Å": {"Zn–O": 1.762}, "bond_order": 0.46, "relaxed_force_constant_N_per_m": 350, "ligand's_intrinsic_charge_e": -0.72, "ligand's_Bader_charge_e": -0.62, "electronic_energy_to_part_the_unrelaxed_fragments_kJ_per_mol": 366, "their_relaxation_afterwards_kJ_per_mol": {"the rest": -7, "the ligand": -4}}, "ceilings_on_the_rate": {"method": "A rough ceiling, as no path was searched: the equilibrium constant, times the rate at which the two products would rejoin if every collision of hard spheres 5 Å across did so, and at most kT/h. A barrier to rejoining, a change of spin or the need to line up makes the real rate lower, perhaps by powers of ten. It's the forward rate alone, in the high-pressure limit, so a small molecule at a reactor's pressure can be far slower, and a surface far faster. The rates aren't checked against measurements, and an error of 10 kJ/mol changes one 8-fold at 300 °C. The methods share their entropies, whose error can be tenfold too, and isn't in the spread.", "200 °C": {"log10_of_the_rate_per_s": {"ωB97M-V": -21.0, "PBE0-D3(BJ)": -18.9, "r²SCAN-D4": -18.7, "ωB97M(2)": -22.1, "CCSD(T)": -23.5}, "spread_across_methods_in_powers_of_ten": 4.9, "in_ωB97M-V": {"set_by": "the products' parting", "ΔH_kJ_per_mol": 362, "log10_of_the_prefactor_of_exp(−ΔH/RT)_per_s": 18.9}}, "300 °C": {"log10_of_the_rate_per_s": {"ωB97M-V": -13.9, "PBE0-D3(BJ)": -12.2, "r²SCAN-D4": -12.0, "ωB97M(2)": -14.8, "CCSD(T)": -16.0}, "spread_across_methods_in_powers_of_ten": 4.0, "in_ωB97M-V": {"set_by": "the products' parting", "ΔH_kJ_per_mol": 361, "log10_of_the_prefactor_of_exp(−ΔH/RT)_per_s": 19.0}}, "400 °C": {"log10_of_the_rate_per_s": {"ωB97M-V": -8.9, "PBE0-D3(BJ)": -7.4, "r²SCAN-D4": -7.3, "ωB97M(2)": -9.7, "CCSD(T)": -10.7}, "spread_across_methods_in_powers_of_ten": 3.4, "in_ωB97M-V": {"set_by": "the products' parting", "ΔH_kJ_per_mol": 360, "log10_of_the_prefactor_of_exp(−ΔH/RT)_per_s": 19.0}}}, "species": [{"species": "Zn(NMe2)(OiPr)", "name": "(dimethylamido)(isopropoxo)zinc", "formula": "C5H13NOZn", "spin": "singlet", "starts_relaxed": {"by the learned potential": 32, "by DFT, until clearly higher": 3}, "in_PBE0-D3(BJ)": {"bonds_to_the_centre": [{"ligand": "NMe2", "count": 1, "distances_Å": {"Zn–N": 1.787}, "bond_order": 0.54, "relaxed_force_constant_N_per_m": 369, "ligand's_intrinsic_charge_e": -0.66}, {"ligand": "OiPr", "count": 1, "distances_Å": {"Zn–O": 1.762}, "bond_order": 0.46, "relaxed_force_constant_N_per_m": 350, "ligand's_intrinsic_charge_e": -0.72}], "angles_degrees": {"N–Zn–O": [175]}, "centre's_charge_e": {"intrinsic": 1.37, "Bader": 1.14}, "dipole_moment_D": 1.11, "highest_filled_level_eV": -5.82, "orbital_gap_eV": 5.32, "zero_point_energy_kJ_per_mol": 469.4, "entropy_at_298_K_J_per_mol_K": 456, "strongest_harmonic_infrared_bands_[cm⁻¹,km/mol]": [[1022, 119], [1196, 129], [2956, 270], [2979, 129], [3103, 83]], "atoms_Å": "Zn 0.000 0.000 0.000; C 2.398 -0.989 -1.170; N 1.388 -1.115 -0.155; C 1.640 -2.205 0.748; H 2.188 -0.153 -1.841; H 3.396 -0.820 -0.737; H 2.467 -1.896 -1.790; H 1.673 -3.171 0.221; H 0.863 -2.278 1.512; H 2.603 -2.092 1.269; C -1.217 2.042 2.243; C -1.470 2.232 0.758; C -0.500 3.230 0.151; O -1.444 1.007 0.070; H -1.913 1.312 2.657; H -0.196 1.677 2.408; H -1.327 2.979 2.794; H -2.489 2.624 0.632; H -0.689 3.341 -0.917; H -0.583 4.211 0.624; H 0.531 2.882 0.285"}}, {"species": "Zn(NMe2)", "name": "(dimethylamido)zinc", "formula": "C2H6NZn", "spin": "doublet", "⟨S²⟩_in_ωB97M-V": 0.757, "starts_relaxed": {"by the learned potential": 16, "by DFT, until clearly higher": 1}, "in_PBE0-D3(BJ)": {"bonds_to_the_centre": [{"ligand": "NMe2", "count": 1, "distances_Å": {"Zn–N": 1.901}, "bond_order": 0.55, "relaxed_force_constant_N_per_m": 124, "ligand's_intrinsic_charge_e": -0.63}], "centre's_charge_e": {"intrinsic": 0.63, "Bader": 0.44}, "centre's_intrinsic_spin_population": 0.62, "dipole_moment_D": 0.4, "highest_filled_level_eV": -5.56, "orbital_gap_eV": 2.89, "zero_point_energy_kJ_per_mol": 210.8, "entropy_at_298_K_J_per_mol_K": 327, "strongest_harmonic_infrared_bands_[cm⁻¹,km/mol]": [[1134, 40], [1213, 32], [2951, 270], [2992, 95], [3089, 51]], "atoms_Å": "Zn 0.000 0.000 0.000; C -0.629 2.073 -1.880; N -0.635 1.727 -0.480; C -1.836 2.188 0.172; H -1.502 1.699 -2.439; H -0.629 3.167 -1.989; H 0.272 1.698 -2.372; H -1.877 3.286 0.138; H -1.845 1.897 1.226; H -2.767 1.821 -0.289"}}, {"species": "OiPr", "name": "isopropoxyl radical", "formula": "C3H7O", "smiles": "CC(C)[O]", "spin": "doublet", "⟨S²⟩_in_ωB97M-V": 0.754}], "run_times": ["search over shapes, conformers and spins, with the learned potential OrbMol-v2, 3 runs (10 to 21 atoms): 14 to 77 s each on 4 vCPUs (AMD EPYC).", "PBE0-D3(BJ) relaxations and vibrations, in the DFT code (21 atoms): 200 s on 8 vCPUs (AMD EPYC).", "single points in four functionals, with PBE0's charges and bond orders, in the DFT code (21 atoms): 136 s on 8 vCPUs (AMD EPYC).", "PBE0-D3(BJ) relaxations and vibrations, in the DFT code, 2 runs (10 to 11 atoms): 35 to 153 s each on 4 vCPUs (AMD EPYC).", "single points in four functionals, with PBE0's charges and bond orders, in the DFT code, 2 runs (10 to 11 atoms): 49 to 119 s each on 4 vCPUs (AMD EPYC).", "CCSD(T) in a triple-zeta basis, and MP2 in a quadruple-zeta one, in the DFT code (21 atoms): 477 s on 32 vCPUs (AMD EPYC).", "CCSD(T) in a triple-zeta basis, and MP2 in a quadruple-zeta one, in the DFT code, 2 runs (10 to 11 atoms): 95 to 330 s each on 8 vCPUs (AMD EPYC).", "PBE0-D3(BJ) single points of the two unrelaxed fragments, in the DFT code (10 atoms): 12 s on 4 vCPUs (AMD EPYC)."]}